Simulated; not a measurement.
{"formula": "RbFeOsP2", "space_group": "I-4m2", "property": "band gap", "method": {"name": "HSE06, without phonons or spin–orbit coupling", "program": "dft", "known_error": "In our tests HSE06 closed several narrow gaps, of up to 0.3 eV, and an optical one of 0.75 eV. A zero can also be false where the real crystal has a lower symmetry."}, "notes": ["The run keeps the crystal's symmetry, so it could miss a gap that needs orbitals or charges to order.", "The remaining notes are on the crystal's structure and ground state.", "r²SCAN can give a metal moments that are too large, or that the real one lacks, and can choose the wrong order."], "values": {"band_gap_eV": 0.0}, "structure": {"cell": {"a": 3.804, "c": 14.13}, "sites": [["Rb", "2a", 0, 0, 0], ["Fe", "2c", 0, 0.5, 0.25], ["Os", "2d", 0, 0.5, 0.75], ["P", "4e", 0, 0, 0.3428]], "relaxed_in": "r²SCAN", "starting_structure": "a calculated one from the Open Quantum Materials Database"}, "ground_state": {"method": "r²SCAN", "program": "dft", "energy_above_hull_meV_per_atom": 0, "band_gap_eV": 0.0, "band_gap_with_spin_orbit_eV": 0.0, "magnetic_order": "antiferromagnetic"}, "run_times": {"this_property": ["HSE06 single point with band energies (10 atoms, 90 k-points, bands at 7 k-points, spin-polarised): 66 s on 16 vCPUs (Intel Xeon).", "HSE06 single point (10 atoms, 90 k-points, spin-polarised): 85 s on 16 vCPUs (Intel Xeon).", "Together these used 40 vCPU-minutes."]}}